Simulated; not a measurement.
{"formula": "Cs3Ce3ThSe8", "space_group": "R-3m", "property": "effective masses", "method": {"name": "r²SCAN+rVV10 without spin–orbit coupling or phonons, as the bare bands' conductivity masses, averaged over each edge's carriers at 300 K", "program": "The DFT code and BoltzTraP2 26.3.1"}, "notes": ["A carrier's mass is the harmonic mean over directions.", "The distance to the next band is the least at one k-point, among the states within 0.1 eV of the edge.", "The masses are averaged over magnetic domains.", "A density-of-states mass is that of one band with both spins which would hold as many carriers.", "The moments are held in their order, which a real crystal may have lost at 300 K. Another order, even of nearly the same energy, can halve or double a heavy mass.", "Values are capped at 50 mₑ. A heavier mass is only rough, and the interpolation's noise can make it far too light.", "In reality an actinide's 5f bands are much changed by spin–orbit coupling and by correlation, which are left out, so the figures for any edge that is made of them are only a rough guide.", "The remaining notes are on the crystal's structure and ground state.", "r²SCAN leaves the 4f electron of trivalent Ce at the Fermi level, which can make an insulator a metal. A partly filled 4f shell has several states in r²SCAN, and a calculation can end in one that is up to 0.1 eV per atom above the lowest.", "r²SCAN+rVV10 can choose the wrong magnetic order, or give one to a crystal that really has none."], "caution": "Some of these results are doubtful; see the notes after them.", "structure": {"cell": {"a": 8.729, "c": 25.248}, "sites": [["Cs", "9d", 0.5, 0, 0.5], ["Ce", "9e", 0.5, 0, 0], ["Th", "3a", 0, 0, 0], ["Se", "6c", 0, 0, 0.2702], ["Se", "18h", 0.163, 0.837, 0.0624]], "relaxed_in": "r²SCAN+rVV10", "starting_structure": "a calculated one from the Alexandria database"}, "values": {"electron_mass_mₑ": 8.9, "electron_masses_by_direction_mₑ": {"in the ab plane": 7.7, "along c": 13}, "electron_density_of_states_mass_mₑ": 3.4, "effective_density_of_conduction_states_at_300_K_per_cm3": 1.5e+20, "conduction_bottom_at": "Γ", "distance_to_the_next_conduction_band_of_its_spin_eV": 0.0, "distance_to_the_conduction_bottom_of_the_other_spin_eV": 0.03, "hole_mass_mₑ": "over 50", "hole_masses_by_direction_mₑ": {"in the ab plane": "over 50", "along c": "over 50"}, "hole_density_of_states_mass_mₑ": 19, "effective_density_of_valence_states_at_300_K_per_cm3": 2.1e+21, "valence_top_at": "Γ", "distance_to_the_next_valence_band_of_its_spin_eV": 0.0, "distance_to_the_valence_top_of_the_other_spin_eV": 0.02}, "ground_state": {"method": "r²SCAN+rVV10", "program": "dft", "energy_above_hull_meV_per_atom": 11, "magnetic_order": "ferrimagnetic", "kind_of_order_is_decided_in_this_method": false}, "notes_on_the_results": {"notes": ["Holes, whose edge lies at Γ: 92 mₑ in the ab plane and 5600 along c, with a harmonic mean of 140. Their density-of-states mass, that of one band with both spins which would hold as many carriers as all their valleys do, is 19.4 mₑ. At the edge's own wavevector, the next band of its spin lies 0.05 eV lower. Among the states within 0.1 eV of the edge, that vertical distance falls to zero. The other spin's edge lies about 0.02 eV lower.", "The gap of these bands, 0.92 eV, is well under HSE06's, 2.94, so their edges may be other states than the real ones, or have other shapes.", "The conduction band may be cerium's 4f, which r²SCAN misplaces.", "The remaining notes are on the crystal's structure and ground state.", "The magnetic order is undecided, since the lowest states are too close to rank with confidence.", "Beside the open 4f shell of trivalent Ce, the gap in r²SCAN+rVV10 usually opens at the 4f levels, and one of this size was typically a third of HSE06's in our tests."], "on_the_method": {"known_error": "We have no test on magnets or on bands as narrow as its electrons' and holes', whose masses depend strongly on the functional, and whose real carriers often hop as small polarons."}}, "run_times": {"this_property": ["r²SCAN+rVV10 single point with band energies, 5 runs (15 atoms, 108 k-points, spin-polarised): from 4.5 min (bands at 220 k-points) to 12 min (bands at 320 k-points) on 16 vCPUs (Intel Xeon), summing to 38 min.", "BoltzTraP2, band interpolation and Boltzmann transport (15 atoms, 18 bands, 383 irreducible k-points): 4 s on 4 vCPUs (AMD EPYC).", "Together these used 10 vCPU-hours."]}}